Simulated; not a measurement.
{"formula": "Fe2Co5SiB2", "space_group": "P4/mbm", "property": "relaxed structure and formation energy", "method": {"name": "r²SCAN", "program": "dft", "known_error": "On magnetic metals in our tests, it missed measured formation enthalpies by 0.08 eV per atom and volumes by 2% on average. Its competing phases and elements may have used any of our builds. Put on one zero, their energies agreed within 0.13 meV per atom in nine of ten, but about one magnetic run in fifty ended in another state."}, "notes": ["A learned potential took the relaxation's first steps, and DFT finished it. No distortion of lower symmetry was looked for, except any that an order of spins or orbitals brings, so the crystal may be unstable against one.", "The hull is built from a list of measured and predicted phases of these elements, in the same method. Most of those were relaxed by a learned potential and then loosely by DFT, which in a few left the potential's cell as it was.", "In our tests the cohesive energies of 22 transition metals missed by 0.4 eV per atom on average, and a compound carries its elements' errors in proportion.", "The states at the Fermi level are averaged over about 0.1 eV.", "A label such as Co1 counts that element's sites, in the structure's order.", "Our list of phases has no other structure of this formula, so none was compared.", "r²SCAN puts the magnetic metals Cr, Fe and Co too low in energy beside many of their compounds, so one that has been made can seem unstable, most of all where that element is among its competing phases. In our tests, the formation energies of CoSb, Co₂P, Zr₂Co, HfCo₂, FeGe, FeSi and Cr₃Si lay about 0.1 to 0.2 eV per atom above measured ones, but those of Pt's alloys with Cr or Fe (CrPt₃, FePt, FePt₃ and Fe₃Pt) lay about as far below.", "r²SCAN can give a metal moments that are too large, or that the real one lacks, and can choose the wrong order."], "values": {"formation_energy_eV_per_atom": -0.28, "energy_above_hull_meV_per_atom": 45, "cohesive_energy_eV_per_atom": 5.28, "band_gap_eV": 0.0, "states_at_fermi_level_per_eV_per_atom": 0.27, "unenhanced_sommerfeld_coefficient_mJ_per_K2_per_mol_of_atoms": 0.63, "density_g_per_cm3": 7.73, "volume_Å3_per_atom": 9.8, "magnetic_order": "ferromagnetic", "kind_of_order_is_decided_in_this_method": true, "net_moment_μB_per_formula_unit": 11.03, "dimensions_of_bonding": 3, "is_polar": false, "nearest_neighbours_Å": {"Co–B": 2.0, "Co–Si": 2.33, "Fe–B": 2.38}, "neighbours": {"Fe": "3 B (1 at 2.38 and 2 at 2.57 Å), 10 Co (2 at 2.51, 4 at 2.57 and 4 at 2.66 Å) and 2 Fe at 2.76 Å", "Co1": "4 B at 2.03 Å, 6 Co (4 at 2.49 and 2 at 2.76 Å) and 4 Fe at 2.51 Å", "Co2": "2 B at 2.00 Å (87° apart), 2 Si at 2.33 Å, 6 Co at 2.49 to 2.76 Å and 4 Fe (2 at 2.57 and 2 at 2.66 Å)", "Si": "8 Co at 2.33 Å [cube]", "B": "6 Co (4 at 2.00 and 2 at 2.03 Å) and 3 Fe (1 at 2.38 and 2 at 2.57 Å)"}, "shortest_distances_of_other_pairs_Å": {"Si–Si": 2.76, "Fe–Si": 3.11}, "lowest_mixture_of_other_formulas": [{"formula": "CoB", "space_group": "Pnma", "share_of_atoms": 0.4, "formation_energy_eV_per_atom": -0.287, "structure_is_from": "the Materials Project"}, {"formula": "Co2FeSi", "space_group": "Fm-3m", "share_of_atoms": 0.4, "formation_energy_eV_per_atom": -0.416, "structure_is_from": "the Materials Project"}, {"formula": "FeCo", "space_group": "Pm-3m", "share_of_atoms": 0.2, "formation_energy_eV_per_atom": -0.219, "structure_is_from": "the Materials Project"}], "energy_above_that_mixture_meV_per_atom": 45}, "structure": {"cell": {"a": 8.432, "c": 2.757}, "sites": [["Fe", "4g", 0.1758, 0.6758, 0], ["Co", "2c", 0, 0.5, 0.5], ["Co", "8j", 0.0695, 0.2124, 0.5], ["Si", "2a", 0, 0, 0], ["B", "4g", 0.3755, 0.8755, 0]], "relaxed_in": "r²SCAN", "before_relaxation": {"source": "a calculated one from the Alexandria database", "space_group": "P4/mbm", "cell": {"a": 8.52, "c": 2.732}, "sites": [["Fe", "4g", 0.1762, 0.6762, 0], ["Co", "2c", 0, 0.5, 0.5], ["Co", "8j", 0.0676, 0.2124, 0.5], ["Si", "2a", 0, 0, 0], ["B", "4g", 0.3748, 0.8748, 0]]}}, "notes_on_the_results": {"notes": ["The formation energy is relative to ferromagnetic bcc Fe, ferromagnetic fcc Co (lower in r²SCAN than its usual form), diamond Si and α-rhombohedral B.", "Its electrons could fill whole bands, but these overlap the next by at least 1.00 eV."]}, "run_times": {"relaxation_and_ground_state": ["The learned potential PET-OMat, first guess at the structure, which DFT may not use (20 atoms): 10 s on 4 vCPUs (AMD EPYC).", "r²SCAN single point, 7 runs (20 atoms): from 22 s (162 k-points, light settings) to 85 s (162 k-points, spin-polarised, light settings) on 4 vCPUs (Intel Xeon), summing to 5.7 min.", "r²SCAN single point, 18 runs (spin-polarised): from 9 s (20 atoms, 162 k-points, light settings) to 81 s (40 atoms, 90 k-points, light settings) on 16 vCPUs, summing to 8.2 min.", "r²SCAN relaxation, 4 runs (spin-polarised): from 19 s (20 atoms, 224 k-points, 6 steps) to 2.8 min (40 atoms, 175 k-points, 9 steps) on 16 vCPUs, summing to 4.7 min.", "r²SCAN single point with band energies (20 atoms, 450 k-points, bands at 141 k-points, spin-polarised): 24 s on 16 vCPUs (AMD EPYC).", "Together these used 3.9 vCPU-hours."]}}